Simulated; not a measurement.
{"film": "amorphous In–Ga–Zn oxide (In:Ga:Zn = 2:1:2)", "defect": "an oxygen vacancy", "method": "Plane-wave PAW DFT in VASP 6.6.1, with the potentials In_d, Ga_d_GW, Zn, O and H, at 450 eV, in a periodic amorphous cell of about 72 metal atoms, made self-consistent at the one k-point (¼, ¼, ¼). Each run begins with a rough one in PBEsol, which in a charged cell gives a BRMIX warning, as it starts from neutral atoms. Every run is a single point at a structure that r²SCAN relaxed in our DFT code, in a cell that a learned potential had quenched. A defect's structure is a minimum from a search about one site. It needn't be the lowest there, nor its charge the stable one. The cell has one defect for about 100 O, and a uniform background cancels any charge. Its O are matched to the perfect film's by the least movement, which also names any vacant site, and a distance from the defect is from the nearest of that site and its H. The O K edge is the absorption of X-rays by one O's 1s electron, in the dipole approximation, as the mean of three polarisations. The cell is made self-consistent, without spin, with a whole 1s electron or half of one taken from that O and from the cell, in the meta-GGA r²SCAN or LAK. With that density held, the empty levels are found at four special k-points. A line's energy is its level, plus the cost in total energy of the whole hole in the same functional, plus one constant for each method, which puts crystalline ZnO's highest peak at 537.6 eV, the median of seven published spectra, which span 1.1 eV. Lines are Gaussians, 1 eV wide at half height, and there are no vibrations or excitations of a second electron. Everything is for 528 to 548 eV. The edge is where the cross-section first reaches 0.25 Mb, the mean energy is weighted by it, and a peak is a maximum that stands out by 3% of the highest. An initial-state shift is the depth of r²SCAN's 1s level with no hole, less the mean in the perfect cell. For that, the levels of the half of the atoms that lie furthest from the defect are aligned with the perfect cell's. The O is the hydroxyl's, or at a vacancy the one within 4 Å whose level the vacancy changes most, up or down. It's compared with the O at the same site of the perfect film. A film's spectrum would be the mean over all its O. In, Ga and Zn count as bonded to O within 2.65, 2.35 and 2.5 Å, and to H within 2.45, 2.2 and 2.25, and H to O within 1.3.", "film's_making": "The film is modelled by 7 cubic, periodic and stoichiometric cells of 161 atoms, with no surface and no hydrogen of their own. A learned potential cooled each from a melt, at 10 K/ps from 1,900 to 700 K, at no pressure. 1 more of this film's cells was dropped for beginning to crystallise. r²SCAN relaxed the cells to zero pressure, though a cube keeps a shear stress of about 1 GPa, and aged them: it put a vacancy (neutral, and +2) or a proton at each O, or a hydride beside each metal atom, relaxed, undid that and relaxed again, and kept any form that was over 0.04 eV lower with no O–O or metal–metal bond. A wider search can still find lower ones. A sputtered or ALD film isn't made so, and its structure may differ.", "known_errors": "At three sites in r²SCAN with a whole hole, a 3×3×3 mesh in place of the four k-points changed the cross-section by 1% on average, and moved the edge and peaks by at most 0.1 eV, though a faint peak can come or go. No larger cell was tried, and no second code has repeated a spectrum.", "lab_check": "Six measured peaks of crystalline β-Ga₂O₃, In₂O₃ and Mg(OH)₂ were compared with our nearest ones. On the scale that we had fixed beforehand, from the highest peaks of ZnO and MgO, r²SCAN's with a whole hole were 1.0 eV off on average, or 30% of the peaks' spacing, which misses our bar of 15%. That matched different peaks of MgO, so after seeing the spectra we set the scale here on ZnO alone. On it the miss is 0.5 eV (15%) with a whole hole in either functional, which is no fresh test. Half a hole does as well on the oxides, but gives no separate first peak in the hydroxide. The heights weren't checked, and we found no measured spectrum of a film like these or of a defect.", "series": "O K edges: oxygen vacancies in amorphous In–Ga–Zn oxide (In:Ga:Zn = 2:1:2)", "cell": {"name": "cell 3, site 140", "atoms_with_no_defect": "In28 Ga14 Zn28 O91", "side_Å": 12.62, "film's_density_g/cm³": 6.03}, "charge": "0", "metals_about_the_vacant_site_in_the_perfect_film": "In2Zn2", "atoms_within_4_Å_of_the_defect_or_described_below,_by_their_numbers_in_this_cell,_xyz_in_Å": "the vacant site: 0.00 0.00 0.00; Zn 47: -1.02 -0.34 -1.18; Zn 58: 0.53 -1.59 0.34; In 26: 1.31 1.41 -0.16; O 93: -2.29 0.98 -0.32; In 23: -1.58 1.01 1.81; O 157: 0.11 2.22 1.61; O 130: 2.40 0.54 1.54; O 146: -0.14 -0.41 2.93; O 89: 1.65 -2.15 -1.22; O 145: 0.54 2.29 -1.98; O 77: -0.73 -2.95 1.06; O 92: -2.57 -1.71 -0.96; Ga 30: 1.71 -0.64 2.82; O 122: 1.84 -2.25 1.71; O 152: -1.23 -1.10 -3.09; Zn 69: -1.31 -1.96 2.60; O 124: 3.00 0.97 -1.58; O 113: -2.80 -0.70 2.04; Zn 61: 0.30 -2.31 -2.74; Zn 46: -3.60 -0.62 0.22; Zn 67: 3.27 -0.99 -1.56; O 106: 1.35 -0.06 -3.52; Ga 37: -2.73 2.69 -0.91; Ga 39: 1.93 1.70 -3.06", "about_this_form": ["In r²SCAN this form's highest filled level lies 0.3 to 0.7 eV under the conduction edge. "], "O": "atom 146", "is": "the most changed O within 4 Å", "neighbours_(and_how_many_O_each_metal_has)": "Ga at 1.87 Å (5 O), Zn at 1.97 Å (4 O), In at 2.23 Å (5 O), In at 2.31 Å (6 O)", "from_the_defect_Å": 2.96, "in_the_perfect_film": "Ga at 1.91 Å (5 O), Zn at 1.99 Å (4 O), In at 2.17 Å (5 O), In at 2.30 Å (6 O)", "moved_from_there_Å": 0.08, "initial-state_shift_in_r²SCAN_eV": 0.06, "of_which_the_change_from_the_perfect_film_eV": -0.24, "absorption_in_the_perfect_film": {"cross-section_in_Mb_at_every_0.5_eV_from_528_eV": {"r²SCAN, whole hole": "0.00 0.00 0.00 0.00 0.00 0.00 0.02 0.05 0.12 0.26 0.50 0.72 0.86 0.99 1.15 1.15 0.90 0.72 0.71 0.84 0.97 0.94 0.86 0.81 0.64 0.49 0.42 0.42 0.42 0.36 0.29 0.25 0.22 0.20 0.21 0.21 0.22 0.25 0.30 0.36 0.39", "r²SCAN, half a hole": "0.00 0.00 0.00 0.00 0.00 0.02 0.04 0.09 0.18 0.32 0.47 0.60 0.73 0.94 1.16 1.15 0.95 0.81 0.86 1.05 1.18 1.14 1.15 1.08 0.89 0.70 0.62 0.60 0.54 0.45 0.36 0.30 0.27 0.26 0.24 0.24 0.26 0.29 0.36 0.40 0.41", "LAK, whole hole": "0.00 0.00 0.00 0.00 0.00 0.00 0.02 0.05 0.12 0.26 0.49 0.71 0.85 0.97 1.12 1.12 0.89 0.70 0.67 0.80 0.93 0.92 0.84 0.78 0.63 0.49 0.41 0.39 0.40 0.36 0.29 0.24 0.21 0.20 0.20 0.20 0.21 0.24 0.29 0.35 0.38"}, "peaks_in_eV_(and_Mb)": {"r²SCAN, whole hole": "535.2 (1.19), 538.1 (0.98)", "r²SCAN, half a hole": "535.2 (1.19), 538.0 (1.18)", "LAK, whole hole": "535.2 (1.16), 538.2 (0.94)"}, "edge_eV": {"r²SCAN, whole hole": 532.46, "r²SCAN, half a hole": 532.29, "LAK, whole hole": 532.47}, "mean_energy_eV": {"r²SCAN, whole hole": 538.34, "r²SCAN, half a hole": 538.63, "LAK, whole hole": 538.32}}, "absorption_with_the_defect": {"cross-section_in_Mb_at_every_0.5_eV_from_528_eV": {"r²SCAN, whole hole": "0.00 0.00 0.00 0.00 0.00 0.01 0.03 0.07 0.18 0.39 0.63 0.67 0.68 0.78 0.93 0.93 0.78 0.67 0.75 0.97 1.12 1.07 0.91 0.79 0.67 0.57 0.53 0.48 0.41 0.34 0.29 0.25 0.21 0.22 0.23 0.25 0.28 0.32 0.35 0.36 0.33", "r²SCAN, half a hole": "0.00 0.00 0.00 0.00 0.01 0.04 0.07 0.13 0.26 0.48 0.61 0.61 0.63 0.74 0.89 0.90 0.74 0.70 0.85 1.10 1.27 1.26 1.20 1.07 0.92 0.82 0.75 0.66 0.55 0.45 0.36 0.30 0.28 0.28 0.28 0.30 0.33 0.38 0.40 0.38 0.36", "LAK, whole hole": "0.00 0.00 0.00 0.00 0.00 0.01 0.03 0.08 0.18 0.40 0.62 0.66 0.66 0.74 0.90 0.91 0.76 0.65 0.72 0.93 1.08 1.04 0.88 0.76 0.65 0.56 0.51 0.47 0.40 0.33 0.29 0.25 0.22 0.22 0.23 0.25 0.28 0.31 0.34 0.35 0.32"}, "peaks_in_eV_(and_Mb)": {"r²SCAN, whole hole": "535.2 (0.96), 538.1 (1.13)", "r²SCAN, half a hole": "535.2 (0.92), 538.1 (1.28), 547.0 (0.40)", "LAK, whole hole": "535.3 (0.93), 538.1 (1.09)"}, "edge_eV": {"r²SCAN, whole hole": 532.21, "r²SCAN, half a hole": 531.98, "LAK, whole hole": 532.19}, "mean_energy_eV": {"r²SCAN, whole hole": 538.53, "r²SCAN, half a hole": 538.79, "LAK, whole hole": 538.52}}, "change_from_the_perfect_film_eV": {"edge": {"r²SCAN, whole hole": -0.26, "r²SCAN, half a hole": -0.31, "LAK, whole hole": -0.28}, "mean energy": {"r²SCAN, whole hole": 0.2, "r²SCAN, half a hole": 0.16, "LAK, whole hole": 0.2}}, "run_times": ["r²SCAN ground state, with core levels and field gradients, in VASP, 2 runs (160 to 161 atoms): 429 to 564 s each on 16 vCPUs (AMD EPYC).", "r²SCAN single point with a core hole, and its absorption at that density, in VASP, 2 runs (160 to 161 atoms): 1,664 to 1,804 s each on 16 vCPUs (AMD EPYC, Intel Xeon).", "r²SCAN single point with half a core hole, and its absorption at that density, in VASP, 2 runs (160 to 161 atoms): 2,354 to 2,561 s each on 16 vCPUs (AMD EPYC).", "LAK single point with a core hole, and its absorption at that density, in VASP, 2 runs (160 to 161 atoms): 1,759 to 2,162 s each on 16 vCPUs (AMD EPYC, Intel Xeon).", "LAK ground state, with core levels and field gradients, in VASP, 2 runs (160 to 161 atoms): 498 to 985 s each on 16 vCPUs (AMD EPYC, Intel Xeon)."]}